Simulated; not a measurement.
{"formula": "YVNi2Sn2", "space_group": "Pmn2_1", "property": "Bader charges", "method": {"name": "r²SCAN, with Bader's analysis of the density", "program": "our DFT code", "known_error": "In our tests on over 100 crystals, our DFT code's and VASP's mean charges of an element differed by 0.01 e in the median, and by about 0.3 e at most, in perchlorates, where our DFT code's match a calculation with all the electrons."}, "notes": ["Sites are numbered by element in the order of the structure's list, and are given only where an element's atoms differ by 0.05 e or more.", "A Bader charge is not an oxidation state: in a salt it's usually smaller, and in an alloy it also counts how the atoms share the space.", "Our own script averages the atoms' charges, and gives any maximum of the density on a bond between two like atoms of a non-metal or metalloid to those atoms.", "The values leave out spin–orbit coupling.", "The remaining notes are on the crystal's structure and ground state.", "In an intermetallic compound, boride, carbide or silicide of a transition metal, the gap in r²SCAN can be too wide as well as too narrow."], "values": {"mean_charges_e": {"Y": 1.61, "V": 1.07, "Ni": -1.01, "Sn": -0.33}, "charges_of_unlike_sites_e": {"Ni1": -0.96, "Ni2": -1.05, "Sn1": -0.49, "Sn2": -0.18}, "mean_basin_volumes_Å3": {"Y": 15.4, "V": 12.3, "Ni": 17.4, "Sn": 25.2}}, "structure": {"cell": {"a": 4.274, "b": 8.606, "c": 6.141}, "sites": [["Y", "2a", 0, 0.1194, 0], ["V", "2a", 0, 0.6213, 0.0151], ["Ni", "2a", 0, 0.3935, 0.268], ["Ni", "2a", 0, 0.839, 0.231], ["Sn", "2a", 0, 0.1457, 0.4966], ["Sn", "2a", 0, 0.6144, 0.5271]], "relaxed_in": "r²SCAN", "starting_structure": "a calculated one from the Open Quantum Materials Database"}, "ground_state": {"method": "r²SCAN", "program": "our DFT code", "energy_above_hull_meV_per_atom": 43, "magnetic_order": "none"}, "run_times": {"this_property": ["Our DFT code, r²SCAN single point with Bader charges (12 atoms, 180 k-points): 2.1 min on 4 vCPUs (Intel Xeon)."]}}